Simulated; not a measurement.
{"formula": "EuCrO3", "space_group": "Pnma", "property": "relaxed structure and formation energy", "method": {"name": "r²SCAN+U (U = 1 eV on Cr)", "program": "dft", "known_error": "On oxides and halides with a U in our tests, it missed measured formation enthalpies by 0.03 eV per atom and volumes by 1% on average. Its competing phases and elements may have used any of our builds. Put on one zero, their energies agreed within 0.13 meV per atom in nine of ten, but about one magnetic run in fifty ended in another state."}, "notes": ["A learned potential took the relaxation's first steps, and DFT finished it. No distortion of lower symmetry was looked for, except any that an order of spins or orbitals brings, so the crystal may be unstable against one.", "The hull is built from a list of measured and predicted phases of these elements, in the same method. Most of those were relaxed by a learned potential and then loosely by DFT, which in a few left the potential's cell as it was.", "The energies of the metals with a U, and of O₂, F₂ and Cl₂, each have a shift that is fitted to measured formation enthalpies.", "A label such as O1 counts that element's sites, in the structure's order.", "The formation energy is relative to distorted bcc Eu (antiferromagnetic in r²SCAN), Cr's fitted energy and O₂'s fitted energy.", "r²SCAN can make the volume of a compound of divalent Eu 5% too small. It also binds trivalent Eu too weakly, by about 0.6 eV for each Eu atom beyond its usual error, in our test against measurement.", "r²SCAN+U can choose the wrong magnetic order, or give one to a crystal that really has none."], "caution": "Some of these results are doubtful; see the notes after them.", "structure": {"cell": {"a": 5.429, "b": 7.678, "c": 5.376}, "sites": [["Eu", "4c", 0.0394, 0.25, 0.496], ["Cr", "4a", 0, 0, 0], ["O", "4c", 0.4822, 0.25, 0.5751], ["O", "8d", 0.2006, 0.5377, 0.6999]], "relaxed_in": "r²SCAN+U (U = 1 eV on Cr)", "before_relaxation": {"source": "a calculated one from the Materials Project", "space_group": "Pnma", "cell": {"a": 5.396, "b": 7.693, "c": 5.395}, "sites": [["Eu", "4c", 0.0313, 0.25, 0.4964], ["Cr", "4a", 0, 0, 0], ["O", "4c", 0.4881, 0.25, 0.5665], ["O", "8d", 0.2088, 0.534, 0.7089]]}}, "values": {"formation_energy_eV_per_atom": -2.88, "energy_above_hull_meV_per_atom": 0, "band_gap_eV": 0.0, "states_at_fermi_level_per_eV_per_atom": 0.41, "unenhanced_sommerfeld_coefficient_mJ_per_K2_per_mol_of_atoms": 0.96, "density_g_per_cm3": 7.47, "volume_Å3_per_atom": 11.21, "magnetic_order": "ferrimagnetic", "kind_of_order_is_decided_in_this_method": false, "net_moment_μB_per_formula_unit": 6.0, "dimensions_of_bonding": 3, "is_polar": false, "nearest_neighbours_Å": {"Cr–O": 1.96, "Eu–O": 2.33}, "neighbours": {"Eu": "10 O (8 at 2.33 to 2.68 and 2 at 3.05 to 3.09 Å) [2 more O at 3.31 Å]", "Cr": "6 O (2 at 1.96 and 4 at 1.97 Å) [CrO₆ octahedron]", "O1": "2 Cr at 1.96 Å (156° apart) and 4 Eu (2 at 2.33 to 2.44 and 2 at 3.05 to 3.09 Å)", "O2": "2 Cr at 1.97 Å (152° apart) and 3 Eu (1 at 2.34, 1 at 2.62 and 1 at 2.68 Å)"}, "shortest_distances_of_other_pairs_Å": {"Eu–Cr": 3.15, "Eu–Eu": 3.79, "Cr–Cr": 3.82}, "lowest_mixture_of_other_formulas": [{"formula": "Cr2O3", "space_group": "R-3c", "share_of_atoms": 0.5, "formation_energy_eV_per_atom": -2.375, "structure_is_from": "the Materials Project"}, {"formula": "Eu2O3", "space_group": "Ia-3", "share_of_atoms": 0.5, "formation_energy_eV_per_atom": -3.226}], "energy_above_that_mixture_meV_per_atom": -80}, "measured": ["The measured magnetic order of its Cr atoms is antiferromagnetic, in a G-type pattern, by neutron diffraction, on a powder, at low temperature (Taheri et al., arXiv:1802.04322, 2018).", "The measured Néel temperature of its Cr atoms is 178 K, by magnetisation and heat capacity, on a polycrystal (Taheri et al., arXiv:1802.04322, 2018).", "A real order can be non-collinear, or repeat over a longer distance than any of the few arrangements that are calculated.", "Measured: density 7.604 g/cm³ (perovskite, from unit-cell volume)."], "notes_on_the_results": {"notes": ["The states at the Fermi level are averaged over about 0.1 eV. Its bands overlap so little that this average may be what gives it most of them, so they and the Sommerfeld coefficient are only rough.", "Through its 10 O, Eu shares faces with 2 Eu and 4 Cr, edges with 4 Eu and 4 Cr, and corners with 8 Eu. Through its 6 O, Cr shares faces with 4 Eu, edges with 4 Eu, and corners with 6 Cr (Cr–O–Cr 152 to 156°).", "Another structure of this formula, one built by analogy with a form of LaCrO₃, in space group Imma, lies 18 meV per atom above the crystal.", "The relaxed crystal is itself among the listed phases, one from the Materials Project, and the Materials Project or the COD lists a sample in its space group.", "Its Eu has a moment of about 6 μB, which marks it as trivalent, or nearly so. The real trivalent ion has no moment in its ground state, since its orbital moment, which is left out here, cancels its spin. r²SCAN+U also puts its one empty majority-spin 4f level at or just above the Fermi level, which closes any real gap or makes it far too narrow.", "The magnetic order is undecided, since the lowest states are too close to rank with confidence.", "In its magnetic order, a distortion shifts atoms by up to 0.01 Å, which is averaged out in the structure that is given.", "Occupations of the d shells' natural orbitals, out of 1 for each spin, with U = 1 eV on Cr: Cr, majority 0.97 × 2, 0.93, 0.31 × 2 and minority 0.25 × 2, 0.12, 0.11 × 2.", "The electrons with a U may settle in several states, and this is the lowest that a search found in this cell.", "Any gap is under 0.05 eV, as the valence and conduction bands touch or nearly do. r²SCAN puts europium's filled 4f states too high, which often closes a gap, and then makes its magnetic order unreliable. In that functional the crystal's electrons nearly fill whole bands, so the real one may well be a semiconductor."]}, "run_times": {"relaxation_and_ground_state": ["r²SCAN+U single point, 4 runs (20 atoms, spin-polarised): from 16 s (24 k-points, light settings) to 26 s (36 k-points) on 4 vCPUs (AMD EPYC), summing to 81 s.", "r²SCAN+U single point, 45 runs (spin-polarised): from 13 s (20 atoms, 108 k-points, light settings) to 72 s (20 atoms, 392 k-points) on 16 vCPUs (AMD EPYC), summing to 19 min.", "r²SCAN+U search for the lowest filling of the orbitals, 2 runs (20 atoms, spin-polarised, light settings): 31 s (12 k-points) and 3.7 min (18 k-points) on 4 vCPUs (AMD EPYC).", "r²SCAN+U relaxation, 5 runs (20 atoms, spin-polarised): from 34 s (90 k-points, 5 steps) to 84 s (200 k-points, 5 steps) on 16 vCPUs (AMD EPYC), summing to 4.8 min.", "r²SCAN+U single point with band energies, 2 runs (20 atoms, 392 k-points, spin-polarised): 41 s (bands at 10 k-points) and 62 s (bands at 262 k-points) on 16 vCPUs (AMD EPYC).", "Together these used 7.1 vCPU-hours."]}}